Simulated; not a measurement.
{"formula": "CsSrNbO4", "space_group": "P2_1/m", "property": "effective masses", "method": {"name": "r²SCAN without spin–orbit coupling or phonons, as the bare bands' conductivity masses, averaged over each edge's carriers at 300 K", "program": "The DFT code and BoltzTraP2 26.3.1", "known_error": "We have no test on bands as narrow as its holes', whose masses depend strongly on the functional, and whose real carriers often hop as small polarons, while in our tests the electrons' masses of 12 semiconductors were 8% off HSE06's."}, "notes": ["A carrier's mass is the harmonic mean over directions.", "The distance to the next band is the least at one k-point, among the states within 0.1 eV of the edge.", "Values are capped at 50 mₑ. A heavier mass is only rough, and the interpolation's noise can make it far too light.", "Coordinates of k are in the reciprocal axes of the conventional cell.", "The remaining notes are on the crystal's structure and ground state.", "In a wide-gap oxide of Ti, V, Nb, Ta, Mo or W, the gap in r²SCAN is typically 0 to 15% below the measured edge of absorption, by our tests."], "values": {"electron_mass_mₑ": 0.6, "electron_masses_by_direction_mₑ": {"along b": 0.53, "at 8° from the normal to the bc plane": 0.54, "at 8° from c": 0.77}, "electron_density_of_states_mass_mₑ": 0.6, "effective_density_of_conduction_states_at_300_K_per_cm3": 1.2e+19, "conduction_bottom_at": "Γ", "distance_to_the_next_conduction_band_eV": 0.69, "hole_mass_mₑ": 4.9, "hole_masses_by_direction_mₑ": {"along b": 1.6, "at 7° from a": "over 50", "at 7° from the normal to the ab plane": "over 50"}, "hole_density_of_states_mass_mₑ": 10, "effective_density_of_valence_states_at_300_K_per_cm3": 8.2e+20, "valence_top_at": "near k = (0.33, 0, −0.6)", "distance_to_the_next_valence_band_eV": 0.09}, "structure": {"cell": {"a": 6.423, "b": 6.365, "c": 7.981, "beta": 106.44}, "sites": [["Cs", "2e", 0.2093, 0.25, 0.4329], ["Sr", "2e", 0.3021, 0.25, 0.9493], ["Nb", "2e", 0.7684, 0.25, 0.8467], ["O", "2e", 0.9413, 0.25, 0.6964], ["O", "2e", 0.9654, 0.25, 0.0628], ["O", "4f", 0.4229, 0.525, 0.1727]], "relaxed_in": "r²SCAN", "starting_structure": "a calculated one from the Alexandria database"}, "ground_state": {"method": "r²SCAN", "program": "dft", "energy_above_hull_meV_per_atom": 76, "magnetic_order": "none"}, "notes_on_the_results": {"notes": ["Holes, whose edge lies at a point near k = (0.33, 0, −0.6): 1.65 mₑ along b, 140 at 7° from a and 170 at 7° from the normal to the ab plane, with a harmonic mean of 4.85. Their density-of-states mass, with all bands and valleys, is 10.3 mₑ. At the edge's own wavevector, the next band lies 0.22 eV lower. Among the states within 0.1 eV of the edge, that vertical distance falls to about 0.09 eV."]}, "run_times": {"this_property": ["r²SCAN single point with band energies, 5 runs (14 atoms, 30 k-points): from 12 s (bands at 63 k-points) to 28 s (bands at 320 k-points) on 16 vCPUs (Intel Xeon), summing to 96 s.", "r²SCAN single point with band energies (14 atoms, 30 k-points, bands at 1 k-point): 12 s on 4 vCPUs (Intel Xeon).", "BoltzTraP2, band interpolation and Boltzmann transport (14 atoms, 9 bands, 530 irreducible k-points): 11 s on 4 vCPUs (AMD EPYC).", "Together these used 27 vCPU-minutes."]}}